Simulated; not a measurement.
{"formula": "Ba2VO4", "space_group": "Pnma", "property": "a calculation that gave no result", "of": {"calculation": "magnetocrystalline anisotropy", "settings": {"functional": "r2SCAN", "self-consistent": false}}, "method": {"name": "magnetocrystalline anisotropy, for the crystal as relaxed in r²SCAN+U (U = 1 eV on V)", "program": "dft"}, "notes": ["The remaining notes are on the crystal's structure and ground state.", "r²SCAN+U can choose the wrong magnetic order, or give one to a crystal that really has none.", "A U can give moments to a compound with one d electron that really has none, as it does the metal SrVO₃, and VO₂, whose ions really pair."], "caution": "The crystal's structure or ground state is in some doubt; see the notes after the results.", "structure": {"cell": {"a": 7.691, "b": 5.982, "c": 10.444}, "sites": [["Ba", "4c", 0.0007, 0.25, 0.1958], ["Ba", "4c", 0.152, 0.25, 0.5735], ["V", "4c", 0.2175, 0.25, 0.9209], ["O", "4c", 0.3225, 0.25, 0.0767], ["O", "4c", 0.4867, 0.25, 0.589], ["O", "8d", 0.2033, 0.0031, 0.3539]], "relaxed_in": "r²SCAN+U (U = 1 eV on V)", "starting_structure": "a guess, made by putting other elements into another crystal's structure, and relaxing or resizing it with learned potentials"}, "ground_state": {"method": "r²SCAN+U", "program": "dft", "energy_above_hull_meV_per_atom": 6, "magnetic_order": "ferromagnetic", "kind_of_order_is_decided_in_this_method": false}, "notes_on_the_results": {"notes": ["The anisotropy is not settled, since the spins' response to spin–orbit coupling could not be solved in second variation. Self-consistent runs, which don't need that response, weren't made.", "The remaining notes are on the crystal's structure and ground state.", "The crystal lies 6 meV per atom above another structure of this formula, one from the Materials Project in space group P2_1/c.", "The lowest calculated mixture of competing phases rests on the fitted energy of V, with which that metal's compounds are usually off by 0.1 eV for each of its atoms, and seldom by over 0.3. Alloys and other metal-rich compounds of V are left out in r²SCAN+U, and one of them might lower the mixture.", "The magnetic order is undecided, since the lowest states are too close to rank with confidence.", "The gap depends on the order: in r²SCAN+U and on the same k-points, another state, with opposed spins and no net moment, has a gap that is 0.12 eV wider."]}, "run_times": {"this_calculation": ["r²SCAN single point with force-theorem magnetic anisotropy, stopped by an error (28 atoms, 54 k-points, spin-polarised): 84 s on 16 vCPUs (AMD EPYC).", "r²SCAN single point (28 atoms, 54 k-points, spin-polarised): 35 s on 16 vCPUs (AMD EPYC).", "pymatgen, Ewald sums of magnetic dipoles: 2 s on 4 vCPUs (Intel Xeon).", "Together these used 32 vCPU-minutes."]}}